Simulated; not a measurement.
{"fragment": "CH3OH", "formula": "CH4O", "covered_by": "(Cp)*, 2 in the cell, or 1.3 a nm²", "abbreviations": {"Cp": "cyclopentadienyl, C5H5"}, "face": "Ru(0001)", "about": "Part of a network of reactions for the thermal atomic layer deposition of Ru on itself. The slab was cut from the crystal at rev-vdW-DF2's lattice (a = 2.711, c = 4.276 Å), and is 6.4 Å thick, with its lowest 50% of atoms held. In rev-vdW-DF2's tests of this slab with Cl, CO and an adatom, a finer k-mesh than the energies' moved an energy of adsorption by up to 0.01 eV (0.5%), a wider cell (where the site was the same) by 0.01 eV (0.6%), and more held layers by 0.07 eV (3.3%), where the percentages are of those energies' mean size.", "method": "Plane-wave PAW DFT in our DFT code. rev-vdW-DF2 made the structures and vibrations, from starts that learned potentials proposed, and r²SCAN+rVV10, optB88-vdW and RPBE are single points on those structures. optB88-vdW is close kin to rev-vdW-DF2, so their agreement shows little. RPBE has no dispersion, so it binds large fragments too weakly, to the slab and to each other. A star marks what is adsorbed. Energies are electronic, with no zero-point energy unless they say so. PET-MAD ran with D3 dispersion. The slab is Ru100, with its lowest 50 atoms held, in a cell of 1.59 nm² by 25 Å, with a dipole correction. Its k-mesh is 2×2 shifted for structures and 3×3 shifted for energies, which are extrapolated from a Gaussian smearing of 0.2 eV. Each energy had a search for lower electronic states. rev-vdW-DF2's also tested for a magnet, and the other methods have spin only where it found one. In a bond or a structure the slab's atoms are marked (s) and the layer's (l), and z is from the slab's highest atom under the layer alone. Atoms count as bonded within 1.22 times the sum of their covalent radii plus 0.1 Å, and hollows of different stacking aren't told apart. Wavenumbers are with the slab held still, so by the reduced mass the stretch of a bond to one of its atoms is too low, by up to about half where that atom is much the lighter. The layer is held still too, so the stretch of a heavy atom's bond to one of its light atoms can be several times too low. The layer's copies are spectators, and whatever the equation names is added to them. Every structure has that same count, which stay whole on the slab but are arranged anew, and its energy is taken against the layer alone, as its own search arranged it, which needn't be the lowest way. What is added can squeeze the spectators into the rest of a small cell, which can cost more than on a wide face at this coverage. Only a metal atom that is added, bare or in a complex, may bond to spectators, and not if one of its ligands is their like. Any other bond to one counts as another species, and so as another step. Whether such a layer would form, or last at a process's temperature, isn't tested here.", "the_layer_alone_in_rev-vdW-DF2": {"copies_by_their_bonds": {"C to 1 Ru (×5)": 2}}, "known_errors": ["Against 9 binding energies of H, O and small molecules on Ru, Rh and Ir, derived from measurements, the mean absolute error was 0.33 eV (29% of the mean size) in rev-vdW-DF2, 0.49 (43%) in r²SCAN+rVV10, 0.33 (29%) in optB88-vdW and 0.29 (25%) in RPBE. In rev-vdW-DF2, all of them were too strong. RPBE's error is mostly that of NH₃ and two alkanes, which it binds too weakly or not at all. In rev-vdW-DF2, 7 differences between them of over 0.2 eV (0.61 on average) were 25% off, and 100% had the right sign. So rev-vdW-DF2 missed our pass mark (0.2 eV and 25%, with differences under 50% off and 85% right in sign). Trends between faces are barely tested. No measured case had a halogen, a precursor or a large ligand, or was on Mo or a compound.", "That check is of clean faces. Among spectators only two values were checked, water's binding among O on Ru and CO's barrier to burning among O on Rh (with 0.44 of a layer, against the measured 0.5), and the mean absolute error was 0.18 eV (20% of the mean size) in rev-vdW-DF2, 0.33 (37%) in r²SCAN+rVV10, 0.18 (21%) in optB88-vdW and 0.27 (30%) in RPBE. These are too few for a pass.", "A lower arrangement may exist. A fragment that is no step's reactant has seldom had such a start.", "Of 161 random states and tops on covered faces, a search twice as long from another seed found one lower by over 0.1 eV for 29 (18%), by 1.12 eV at most, and only a higher one for 25. It found one for 1 of the 2 that had none.", "In 14 random cases with no spin in the narrower cells, VASP's r²SCAN+rVV10 gave the saddles' heights over their two ends within 0.008 eV of this program's on average (1.0% of their mean size), and 0.04 eV at worst."], "search": "The learned potential PET-MAD relaxed 73 starts, and then 32 changes to the lowest. Another learned potential relaxed the lowest again. DFT relaxed 4 of the proposed structures.", "reaction": "CH3OH(g) → CH3OH*", "its_energy_eV": {"covered": {"rev-vdW-DF2": -0.68, "r²SCAN+rVV10": -0.83, "optB88-vdW": -0.72, "RPBE": 0.03, "range": "0.86 eV, 152% of their mean size (0.15 eV without RPBE)", "signs": "too near zero to tell"}, "clean": {"rev-vdW-DF2": -0.76, "r²SCAN+rVV10": -0.92, "optB88-vdW": -0.78, "RPBE": -0.12}}, "rise_from_the_clean_face_eV": {"rev-vdW-DF2": 0.08, "r²SCAN+rVV10": 0.09, "optB88-vdW": 0.06, "RPBE": 0.15, "range": "0.09 eV, of values near zero (0.03 eV without RPBE)", "signs": "agree"}, "in_rev-vdW-DF2": {"bonded": "O to 1 Ru", "bonded_on_the_clean_face": "O to 1 Ru", "bonds_to_the_slab_Å": {"O5–Ru(s)": [2.3]}, "own_bonds_Å": {"C1–H2": 1.1, "C1–H3": 1.1, "C1–H4": 1.1, "C1–O5": 1.45, "O5–H6": 0.98}, "bader_charge_e": -0.01, "bader_charges_e": {"C1": 0.44, "H2": 0.02, "H3": 0.03, "H4": 0.02, "O5": -1.06, "H6": 0.55}, "work_function_eV": {"the_layer_alone": 4.33, "with_it": 4.01}, "wavenumbers_cm-1": "53 81 117 163 169 247 513 954 1039 1124 1290 1403 1422 1440 2909 2985 3032 3423", "to_the_nearest_spectators_Å": ["O5–H(l) 2.68", "H2–H(l) 2.74"], "structure_Å": "C1 0.00 0.00 3.08; H2 -1.00 -0.32 2.74; H3 0.70 -0.84 2.96; H4 -0.03 0.33 4.13; O5 0.50 1.08 2.25; H6 -0.17 1.81 2.24; Ru(s) 0.55 0.89 -0.04; H(l) 2.60 2.73 2.28; H(l) -1.94 -2.89 2.55"}, "notes": ["Some of the clean face's values are from a cell of another width."], "run_times": ["a search for a fragment's layers with the learned potential PET-MAD (180 atoms): 3,117 s on 16 vCPUs (AMD EPYC).", "anneals by molecular dynamics, and relaxations with a learned potential, and not DFT (120 atoms): 111 s on one shared H100.", "relaxations with a learned potential, and not DFT, 2 runs (120 to 126 atoms): 2 s each on one shared H100.", "rev-vdW-DF2 relaxation of a slab in our DFT code, 8 runs (120 to 126 atoms): 376 to 925 s each on 16 vCPUs (AMD EPYC, Intel Xeon).", "rev-vdW-DF2 single point on a slab in our DFT code, with a search for lower electronic states, 3 runs (120 to 126 atoms): 58 to 1,491 s each on 16 vCPUs (AMD EPYC, Intel Xeon).", "a search for a fragment's poses with the learned potential PET-MAD (106 atoms): 218 s on 16 vCPUs (AMD EPYC).", "a search for a fragment's poses among spectators with the learned potential PET-MAD (126 atoms): 541 s on 16 vCPUs (AMD EPYC).", "r²SCAN+rVV10 single point on a slab in our DFT code, with a search for lower electronic states, 2 runs (120 to 126 atoms): 296 to 513 s each on 16 vCPUs (AMD EPYC).", "optB88-vdW single point on a slab in our DFT code, with a search for lower electronic states, 2 runs (120 to 126 atoms): 95 to 144 s each on 16 vCPUs (AMD EPYC).", "RPBE single point on a slab in our DFT code, with a search for lower electronic states, 2 runs (120 to 126 atoms): 100 to 184 s each on 16 vCPUs (AMD EPYC, Intel Xeon).", "rev-vdW-DF2 force constants of an adsorbate by finite differences in our DFT code (126 atoms): 2,504 s on 16 vCPUs (Intel Xeon)."]}